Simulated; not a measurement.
{"formula": "FeTa3(PO4)6", "space_group": "R3", "property": "band gap and magnetic moments under pressure", "method": {"name": "r²SCAN+U (U = 2.5 eV on Fe), from cells of slightly less and more volume with the shape and atoms relaxed, at 0 K", "program": "dft", "known_error": "In our tests of r²SCAN on nine mostly stiff crystals without moments, the gap's dE/d ln V was on average 1.0 eV from the measured one and its dE/dP 7 meV per GPa, though a soft crystal's error per GPa can be many times that, and those tests say nothing of a magnet's slopes."}, "notes": ["The slopes leave out spin–orbit coupling, which can change them.", "The remaining notes are on the crystal's structure and ground state.", "In our tests on oxides, the gap in r²SCAN with a U missed measured ones by 0.5 eV on average, and was about as often too wide as too narrow.", "r²SCAN+U can choose the wrong magnetic order, or give one to a crystal that really has none."], "caution": "Some of these results are doubtful; see the notes after them.", "structure": {"cell": {"a": 8.631, "c": 22.273}, "sites": [["Fe", "3a", 0, 0, 0.001], ["Ta", "3a", 0, 0, 0.2174], ["Ta", "3a", 0, 0, 0.5004], ["Ta", "3a", 0, 0, 0.7157], ["P", "9b", 0.0029, 0.2803, 0.1065], ["P", "9b", 0.0039, 0.717, 0.6092], ["O", "9b", 0.0119, 0.8229, 0.5525], ["O", "9b", 0.0169, 0.824, 0.2669], ["O", "9b", 0.0473, 0.2086, 0.7636], ["O", "9b", 0.0537, 0.21, 0.0534], ["O", "9b", 0.1512, 0.4749, 0.1185], ["O", "9b", 0.1756, 0.7179, 0.6171], ["O", "9b", 0.1614, 0.4717, 0.8309], ["O", "9b", 0.1753, 0.711, 0.3296]], "relaxed_in": "r²SCAN+U (U = 2.5 eV on Fe)", "starting_structure": "a guess, made by putting other elements into another crystal's structure, and relaxing or resizing it with learned potentials"}, "values": {"gap_slope_with_pressure_meV_per_GPa": null, "gap_slope_with_log_volume_eV": null, "least_direct_gap_slope_with_log_volume_eV": null, "log_moment_slope_with_log_volume": 0.01, "hydrostatic_bulk_modulus_GPa": 68.0}, "ground_state": {"method": "r²SCAN+U", "program": "dft", "energy_above_hull_meV_per_atom": 0, "band_gap_eV": 3.37, "band_gap_with_spin_orbit_eV": 3.35, "magnetic_order": "ferromagnetic", "kind_of_order_is_decided_in_this_method": false}, "notes_on_the_results": {"notes": ["With 2% less and more volume (steps of 0.02 in ln V), and the shape and atoms relaxed, in the same magnetic order, the pressure changes by +1.19 and −1.53 GPa, which is a bulk modulus of 68.0 GPa. Each 1% of volume changes a by 0.16% and c by 0.68%.", "The r²SCAN+U gap changes by +20 meV when squeezed and by −103 meV when stretched. Those make no single slope. The squeezed side alone gives a dE/d ln V of −1.02 eV and the stretched side −5.15, and neither counts as a result.", "The least direct gap changes by +55 meV when squeezed and by −118 meV when stretched. Those make no single slope. The squeezed side alone gives a dE/d ln V of −2.73 eV and the stretched side −5.92, and neither counts as a result.", "The integral of the spin density's size, which is 0.15 μB per atom, changes by −0.02% when squeezed and by +0.03% when stretched, so d ln m/d ln V is 0.01. The net moment doesn't change.", "The remaining notes are on the crystal's structure and ground state.", "The magnetic order is undecided, since the lowest states are too close to rank with confidence. The spins lie 8.6 Å or more apart and hardly couple, so they would be paramagnetic at all but the lowest temperatures."]}, "run_times": {"this_property": ["r²SCAN+U relaxation in a fixed cell, 5 runs (34 atoms, 98 k-points, spin-polarised): from 56 s (2 steps) to 2.2 min (7 steps) on 16 vCPUs (AMD EPYC), summing to 8.3 min.", "r²SCAN+U relaxation in a fixed cell, 2 runs (34 atoms, 98 k-points, spin-polarised): 73 s (4 steps) and 94 s (6 steps) on 16 vCPUs (AMD EPYC).", "r²SCAN+U single point with band energies, 3 runs (34 atoms, 98 k-points, bands at 32 k-points, spin-polarised): 43 to 50 s each on 16 vCPUs (AMD EPYC), summing to 2.3 min.", "Together these used 3.6 vCPU-hours."]}}